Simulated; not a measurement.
{"subject": "A step of wet etching: the Si–N bond of Si(NH₂)(OH)₂–NHSiH₃, attacked in water by water, helped by NH₃, with 3 further water molecules", "context": "The cluster is a free molecule that stands for one site of silicon nitride, with no lattice to hold it. The etchant is met in ammonia and the SC-1 clean. Clusters and etchants are crossed systematically, so this needn't be a workable etch, and one step's rate isn't a film's etch rate.", "cluster_smiles": "N[Si:1](O)(O)[NH:2][SiH3]", "etchant_smiles": "[OH2:3].N", "numbered_atoms": "1 is the centre, 2 leaves it, and 3 or an atom like it attacks. Protons on N, O, S and halogens are free to move, so the names are of the starting forms.", "total_charge": 0, "method": {"search": "A learned potential (OrbMol-v2), with a correction for the solvent that we fitted to DFT, searched at random for the complexes, intermediates and saddles, with protons passing directly or by way of the other molecules. It kept only paths on which the named etchant breaks the named bond, though a water may bind the centre too, and which leave the cluster's other bonds whole. So an attack by another of the molecules, on another bond or on a capping group may be faster. Most of that search ran on a quicker network that we taught to copy the potential, which then refined the lowest. All structures are closed shells, so no path by way of radicals, or of the solid's own electrons and holes, was searched.", "structures_and_vibrations": "B3LYP-D4 in PySCF, in a C-PCM continuum of water with SMD's radii (but at least 2 Å for metals), then converged the lowest candidates, followed each saddle downhill to both its ends by relaxations in short steps, and gave the vibrations, by differences of its forces. Its basis is def2-SVP on H to F, and def2-TZVP on heavier atoms without the main groups' f functions, with diffuse functions on N, chalcogens and halogens. Every structure, vibration and energy here is from DFT or beyond. ", "energies": "Final energies are single points by PySCF, in the def2-TZVPD basis with density fitting, in SMD's continuum of water at 25 °C, with SMD18's radii for Br and I and at least 2 Å for each metal. Elements past Kr have def2's scalar-relativistic core potentials, and there is no other relativity, no spin–orbit coupling and no counterpoise correction. The second continuum is C-PCM, with 1.2 times the van der Waals radii (1.32 Å for H, and at least 2.4 Å for metals) and no surface tensions. The values in a vacuum are on the same structures. There most ions with two or more negative charges don't bind their last electrons, which only the basis holds in. CCSD(T) is a composite estimate of its basis limit in a vacuum, with ωB97M-V's solvation energy added: Hartree–Fock in quadruple zeta, MP2's correlation extrapolated from triple and quadruple zeta (both by PySCF), and Psi4's DLPNO-CCSD(T) less its local MP2 in triple zeta, with its normal cut-offs, but for a tight one on pairs and looser ones on triples. The bases are jun-cc-pV(n+d)Z for H, B to F and Al to Cl, cc-pwCVnZ for the d block, and aug-cc-pwCVnZ less its highest diffuse shell for the heavier p block, with core potentials from Cu on. The d block's outer cores and the heavier p block's d shells are correlated, and other cores are frozen. On 14 small reactions of ours, the local approximation was 0.014 eV (0.6% of their mean size) from canonical CCSD(T) on average, and at most 0.04 eV (3%), and bound every complex a little too weakly.", "charges_and_bond_orders": "Charges, Wiberg's bond orders (both in intrinsic atomic orbitals) and frontier levels are ωB97M-V's in SMD. Atoms are numbered by their lines in that point's own structure, and angles are in degrees.", "free_energies": "A free energy adds to each method's energy the zero-point and thermal terms of a rigid rotor and harmonic oscillator, with Grimme's free-rotor entropy for soft modes, at 1 mol/L. Each state is the lowest arrangement that was found for it, with no symmetry number or entropy of conformers, so values are for one bond. Changes of conformer and of hydrogen bonds, the moves of protons away from an intermediate's centre or within the reactants' and products' complexes, and a metal's uptake of water are all taken to be fast.", "barriers_and_rates": "The barrier is the largest rise in free energy along the path, from the separate reactants, their complex, or any intermediate that is reached before that rise's top. B3LYP-D4, with estimated thermal terms, judges which minima off the path are so reached. But where such a minimum seemed deep enough to raise the barrier, and its way in lay within about 30 kJ/mol of that top, ωB97M-V at 25 °C settles it for all methods. Every method's barrier is along the path that is lowest by ωB97M-V, which needn't be its own lowest. Rates are Eyring's, with no tunnelling or recrossing. The continuum is that of pure water at 25 °C at every temperature, which is a rough stand-in for a hot or concentrated bath, and its own entropy is counted in the energy. Bringing molecules together costs a gas's entropy here, so a barrier from the separate reactants probably grows too fast with temperature, by roughly 15 kJ/mol in 100 K, and these rates give no reliable activation energy."}, "known_errors": "These calculations missed their check against measurements, in every method. On 31 measured rates of molecules in water, ωB97M-V's barriers are 13 kJ/mol (17%) off on average, which is over a hundredfold in rate. It orders 49 of 53 clearly different pairs of molecules' rates rightly, but its differences are about as far off as the measured ones are large. Against 19 etch rates of Si, Ge and their compounds, each taken as one site's barrier, it's 27 kJ/mol (30%) off, and orders only 16 of 21 clear pairs rightly, so it doesn't predict selectivities. Its 22 activation energies are 30 kJ/mol (51%) too low on average. No molecule tested an oxidation, fluoride's attack on Si, or any bond of Si or Ge but Si–O, and nothing tested HfO₂, ZrO₂, a low-k film or any III–V compound but AlN. For Si–N bonds, ωB97M-V's barriers are 38 kJ/mol (40%) too low on average against six etch rates of silicon nitride, and they wrongly make it faster than silica in dilute HF. Water's own path also runs in such a bath, so a barrier above water's doesn't mean that this etchant slows the step. In our own tests, three new searches in place of the one, with an earlier and less thorough way of following them up, moved 102 barriers by 4 kJ/mol (6%) on average, 13 of them by over 10, and by at most 26. Converging and vibrating the structures again in a triple-zeta basis on every atom moved 21 smaller cases' barriers by 1.2 kJ/mol (1.4%) on average, and by at most 4. The forces leave out the grid's response. Adding it, on a finer grid, moved 34 structures' free energies by 0.3 kJ/mol on average (0.4% of a typical barrier), and by at most 3.", "separate_reactants": {"about": "The zero of every level is the cluster alone at 1 mol/L, and the etchant together with its waters at 1 mol/L, each in the continuum.", "cluster": {"centre": "Si2", "centre's_charge": 1.86, "centre's_neighbours": [{"atoms": "Si2–N5", "group": "NH(Si), which leaves", "length_ang": 1.712, "bond_order": 0.77, "charge": -1.21, "hydrogen_bonds_accepted": 0}, {"atoms": "Si2–N1", "group": "NH₂", "length_ang": 1.702, "bond_order": 0.82, "charge": -1.06, "hydrogen_bonds_accepted": 0, "angle_from_the_leaving_atom": 106}, {"atoms": "Si2–O3", "group": "OH", "length_ang": 1.654, "bond_order": 0.73, "charge": -0.92, "hydrogen_bonds_accepted": 0, "angle_from_the_leaving_atom": 109}, {"atoms": "Si2–O4", "group": "OH", "length_ang": 1.652, "bond_order": 0.73, "charge": -0.92, "hydrogen_bonds_accepted": 0, "angle_from_the_leaving_atom": 116}], "highest_filled_eV": -9.801, "lowest_empty_eV": 0.714}, "etchant_with_its_waters": {"molecules": "NH₃ + 4 H₂O", "highest_filled_eV": -10.638, "imaginary_modes_counted_as_real_per_cm": ["34i"]}}, "mechanism": "associative: the centre takes a new group, and the bond breaks afterwards", "lowest_path_found": [{"point": "the reactants' complex", "molecules": "Si₂H₇N₂O₂⁻ + NH₄⁺ + 4 H₂O", "free_energy_at_25_C_kJ_per_mol": {"ωB97M-V": 27.5, "PBE0-D3(BJ)": 16.0, "r²SCAN-D4": 11.7, "LC-ωPBE-D3(BJ)": 26.6, "ωB97M-V in C-PCM": 30.0}, "energy_without_thermal_terms_by_ωB97M-V_kJ_per_mol": -47.0, "centre": "Si2", "centre's_charge": 1.8, "centre's_neighbours": [{"atoms": "Si2–N5", "group": "NH(Si), which leaves", "length_ang": 1.732, "bond_order": 0.73, "charge": -1.21, "hydrogen_bonds_accepted": 0}, {"atoms": "Si2–N1", "group": "NH₂", "length_ang": 1.753, "bond_order": 0.7, "charge": -1.03, "hydrogen_bonds_accepted": 1, "angle_from_the_leaving_atom": 113}, {"atoms": "Si2–O3", "group": "O", "length_ang": 1.597, "bond_order": 0.92, "charge": -1.08, "hydrogen_bonds_accepted": 2, "angle_from_the_leaving_atom": 109}, {"atoms": "Si2–O4", "group": "OH", "length_ang": 1.663, "bond_order": 0.72, "charge": -0.95, "hydrogen_bonds_accepted": 0, "angle_from_the_leaving_atom": 106}]}, {"point": "saddle 1", "what": "Between the two ends of its descents, Si2–O10 forms and H27 moves from O10 to N8.", "unstable_mode_per_cm": "146i", "that_mode_mostly_changes": ["Si2–O10"], "free_energy_at_25_C_kJ_per_mol": {"ωB97M-V": 49.5, "PBE0-D3(BJ)": 49.7, "r²SCAN-D4": 41.1, "LC-ωPBE-D3(BJ)": 48.3, "ωB97M-V in C-PCM": 60.4}, "energy_without_thermal_terms_by_ωB97M-V_kJ_per_mol": -12.6, "centre": "Si2", "centre's_charge": 1.8, "centre's_neighbours": [{"atoms": "Si2–N5", "group": "NH(Si), which leaves", "length_ang": 1.722, "bond_order": 0.77, "charge": -1.19, "hydrogen_bonds_accepted": 0}, {"atoms": "Si2–N1", "group": "NH₃", "length_ang": 1.914, "bond_order": 0.47, "charge": -0.77, "hydrogen_bonds_accepted": 0, "angle_from_the_leaving_atom": 96}, {"atoms": "Si2–O3", "group": "O", "length_ang": 1.587, "bond_order": 0.93, "charge": -1.04, "hydrogen_bonds_accepted": 3, "angle_from_the_leaving_atom": 121}, {"atoms": "Si2–O4", "group": "OH", "length_ang": 1.662, "bond_order": 0.72, "charge": -0.92, "hydrogen_bonds_accepted": 0, "angle_from_the_leaving_atom": 118}, {"atoms": "Si2–O10", "group": "OH₂", "length_ang": 2.303, "bond_order": 0.2, "charge": -0.75, "hydrogen_bonds_accepted": 0, "angle_from_the_leaving_atom": 85}], "other_changing_bonds": [{"atoms": "O10–H27", "length_ang": 1.029, "bond_order": 0.66}]}, {"point": "intermediate 1", "what": "an adduct", "molecules": "Si₂H₉N₂O₃⁻ + NH₄⁺ + 3 H₂O", "free_energy_at_25_C_kJ_per_mol": {"ωB97M-V": 26.2, "PBE0-D3(BJ)": 21.1, "r²SCAN-D4": 12.2, "LC-ωPBE-D3(BJ)": 21.6, "ωB97M-V in C-PCM": 35.1}, "energy_without_thermal_terms_by_ωB97M-V_kJ_per_mol": -49.6, "centre": "Si2", "centre's_charge": 1.78, "centre's_neighbours": [{"atoms": "Si2–N5", "group": "NH(Si), which leaves", "length_ang": 1.743, "bond_order": 0.73, "charge": -1.18, "hydrogen_bonds_accepted": 0}, {"atoms": "Si2–N1", "group": "NH₃", "length_ang": 2.112, "bond_order": 0.34, "charge": -0.76, "hydrogen_bonds_accepted": 0, "angle_from_the_leaving_atom": 86}, {"atoms": "Si2–O3", "group": "OH", "length_ang": 1.71, "bond_order": 0.64, "charge": -0.89, "hydrogen_bonds_accepted": 1, "angle_from_the_leaving_atom": 118}, {"atoms": "Si2–O4", "group": "OH", "length_ang": 1.754, "bond_order": 0.57, "charge": -0.94, "hydrogen_bonds_accepted": 0, "angle_from_the_leaving_atom": 92}, {"atoms": "Si2–O11", "group": "O", "length_ang": 1.63, "bond_order": 0.82, "charge": -1.02, "hydrogen_bonds_accepted": 3, "angle_from_the_leaving_atom": 122}]}, {"point": "saddle 2", "what": "Between the two ends of its descents, H29 moves from N8 to O11.", "unstable_mode_per_cm": "543i", "that_mode_mostly_changes": ["O11–H29", "N8–H29"], "free_energy_at_25_C_kJ_per_mol": {"ωB97M-V": 15.1, "PBE0-D3(BJ)": 9.9, "r²SCAN-D4": -0.9, "LC-ωPBE-D3(BJ)": 9.2, "ωB97M-V in C-PCM": 24.4}, "energy_without_thermal_terms_by_ωB97M-V_kJ_per_mol": -48.4, "note": "By ωB97M-V, with the thermal terms, it lies under a neighbouring minimum, and so is no barrier from that side.", "centre": "Si2", "centre's_charge": 1.78, "centre's_neighbours": [{"atoms": "Si2–N5", "group": "NH(Si), which leaves", "length_ang": 1.746, "bond_order": 0.73, "charge": -1.19, "hydrogen_bonds_accepted": 0}, {"atoms": "Si2–N1", "group": "NH₃", "length_ang": 2.059, "bond_order": 0.37, "charge": -0.76, "hydrogen_bonds_accepted": 0, "angle_from_the_leaving_atom": 88}, {"atoms": "Si2–O3", "group": "OH", "length_ang": 1.691, "bond_order": 0.68, "charge": -0.93, "hydrogen_bonds_accepted": 0, "angle_from_the_leaving_atom": 120}, {"atoms": "Si2–O4", "group": "OH", "length_ang": 1.775, "bond_order": 0.55, "charge": -0.89, "hydrogen_bonds_accepted": 1, "angle_from_the_leaving_atom": 93}, {"atoms": "Si2–O11", "group": "O", "length_ang": 1.641, "bond_order": 0.78, "charge": -0.98, "hydrogen_bonds_accepted": 3, "angle_from_the_leaving_atom": 120}], "other_changing_bonds": [{"atoms": "N8–H29", "length_ang": 1.212, "bond_order": 0.52}, {"atoms": "O11–H29", "length_ang": 1.296, "bond_order": 0.34}]}, {"point": "intermediate 2", "what": "an adduct", "molecules": "Si₂H₁₀N₂O₃ + NH₃ + 3 H₂O", "free_energy_at_25_C_kJ_per_mol": {"ωB97M-V": -1.3, "PBE0-D3(BJ)": 0.1, "r²SCAN-D4": -7.3, "LC-ωPBE-D3(BJ)": -2.4, "ωB97M-V in C-PCM": 7.9}, "energy_without_thermal_terms_by_ωB97M-V_kJ_per_mol": -74.2, "centre": "Si2", "centre's_charge": 1.8, "centre's_neighbours": [{"atoms": "Si2–N5", "group": "NH(Si), which leaves", "length_ang": 1.736, "bond_order": 0.75, "charge": -1.19, "hydrogen_bonds_accepted": 0}, {"atoms": "Si2–N1", "group": "NH₃", "length_ang": 2.027, "bond_order": 0.4, "charge": -0.76, "hydrogen_bonds_accepted": 0, "angle_from_the_leaving_atom": 88}, {"atoms": "Si2–O3", "group": "OH", "length_ang": 1.696, "bond_order": 0.66, "charge": -0.89, "hydrogen_bonds_accepted": 1, "angle_from_the_leaving_atom": 120}, {"atoms": "Si2–O4", "group": "OH", "length_ang": 1.738, "bond_order": 0.6, "charge": -0.93, "hydrogen_bonds_accepted": 0, "angle_from_the_leaving_atom": 95}, {"atoms": "Si2–O11", "group": "OH", "length_ang": 1.678, "bond_order": 0.69, "charge": -0.88, "hydrogen_bonds_accepted": 2, "angle_from_the_leaving_atom": 120}]}, {"point": "saddle 3", "what": "Between the two ends of its descents, H29 moves from O7 to N5.", "unstable_mode_per_cm": "951i", "that_mode_mostly_changes": ["O7–H29", "N5–H29"], "free_energy_at_25_C_kJ_per_mol": {"ωB97M-V": 42.5, "PBE0-D3(BJ)": 34.7, "r²SCAN-D4": 23.4, "LC-ωPBE-D3(BJ)": 37.2, "ωB97M-V in C-PCM": 46.4}, "energy_without_thermal_terms_by_ωB97M-V_kJ_per_mol": -24.8, "centre": "Si2", "centre's_charge": 1.82, "centre's_neighbours": [{"atoms": "Si2–N5", "group": "NH₂(Si), which leaves", "length_ang": 1.891, "bond_order": 0.52, "charge": -1.04, "hydrogen_bonds_accepted": 0}, {"atoms": "Si2–N1", "group": "NH₃", "length_ang": 2.012, "bond_order": 0.4, "charge": -0.76, "hydrogen_bonds_accepted": 0, "angle_from_the_leaving_atom": 178}, {"atoms": "Si2–O3", "group": "OH", "length_ang": 1.653, "bond_order": 0.75, "charge": -0.96, "hydrogen_bonds_accepted": 0, "angle_from_the_leaving_atom": 96}, {"atoms": "Si2–O4", "group": "OH", "length_ang": 1.669, "bond_order": 0.72, "charge": -0.95, "hydrogen_bonds_accepted": 0, "angle_from_the_leaving_atom": 94}, {"atoms": "Si2–O9", "group": "OH", "length_ang": 1.677, "bond_order": 0.69, "charge": -0.91, "hydrogen_bonds_accepted": 0, "angle_from_the_leaving_atom": 89}], "other_changing_bonds": [{"atoms": "N5–H29", "length_ang": 1.238, "bond_order": 0.48}, {"atoms": "O7–H29", "length_ang": 1.284, "bond_order": 0.37}]}, {"point": "intermediate 3", "what": "an adduct", "molecules": "Si₂H₁₁N₂O₃⁺ + NH₃ + OH⁻ + 2 H₂O", "free_energy_at_25_C_kJ_per_mol": {"ωB97M-V": 34.8, "PBE0-D3(BJ)": 30.7, "r²SCAN-D4": 18.3, "LC-ωPBE-D3(BJ)": 30.5, "ωB97M-V in C-PCM": 40.1}, "energy_without_thermal_terms_by_ωB97M-V_kJ_per_mol": -42.0, "centre": "Si2", "centre's_charge": 1.82, "centre's_neighbours": [{"atoms": "Si2–N5", "group": "NH₂(Si), which leaves", "length_ang": 1.968, "bond_order": 0.44, "charge": -0.94, "hydrogen_bonds_accepted": 0}, {"atoms": "Si2–N1", "group": "NH₃", "length_ang": 1.976, "bond_order": 0.43, "charge": -0.76, "hydrogen_bonds_accepted": 0, "angle_from_the_leaving_atom": 177}, {"atoms": "Si2–O3", "group": "OH", "length_ang": 1.638, "bond_order": 0.78, "charge": -0.97, "hydrogen_bonds_accepted": 0, "angle_from_the_leaving_atom": 94}, {"atoms": "Si2–O4", "group": "OH", "length_ang": 1.676, "bond_order": 0.69, "charge": -0.91, "hydrogen_bonds_accepted": 0, "angle_from_the_leaving_atom": 86}, {"atoms": "Si2–O9", "group": "OH", "length_ang": 1.648, "bond_order": 0.75, "charge": -0.96, "hydrogen_bonds_accepted": 0, "angle_from_the_leaving_atom": 94}]}, {"point": "saddle 4", "what": "Between the two ends of its descents, H20 moves from O4 to O7.", "unstable_mode_per_cm": "688i", "that_mode_mostly_changes": ["O7–H20", "O4–H20"], "free_energy_at_25_C_kJ_per_mol": {"ωB97M-V": 35.6, "PBE0-D3(BJ)": 31.5, "r²SCAN-D4": 18.9, "LC-ωPBE-D3(BJ)": 29.8, "ωB97M-V in C-PCM": 48.6}, "energy_without_thermal_terms_by_ωB97M-V_kJ_per_mol": -32.7, "centre": "Si2", "centre's_charge": 1.82, "centre's_neighbours": [{"atoms": "Si2–N5", "group": "NH₂(Si), which leaves", "length_ang": 2.036, "bond_order": 0.39, "charge": -0.92, "hydrogen_bonds_accepted": 0}, {"atoms": "Si2–N1", "group": "NH₃", "length_ang": 1.97, "bond_order": 0.43, "charge": -0.76, "hydrogen_bonds_accepted": 0, "angle_from_the_leaving_atom": 175}, {"atoms": "Si2–O3", "group": "OH", "length_ang": 1.647, "bond_order": 0.76, "charge": -0.95, "hydrogen_bonds_accepted": 0, "angle_from_the_leaving_atom": 92}, {"atoms": "Si2–O4", "group": "OH", "length_ang": 1.614, "bond_order": 0.86, "charge": -1.04, "hydrogen_bonds_accepted": 0, "angle_from_the_leaving_atom": 93}, {"atoms": "Si2–O9", "group": "OH", "length_ang": 1.684, "bond_order": 0.66, "charge": -0.89, "hydrogen_bonds_accepted": 1, "angle_from_the_leaving_atom": 84}], "other_changing_bonds": [{"atoms": "O4–H20", "length_ang": 1.168, "bond_order": 0.46}, {"atoms": "O7–H20", "length_ang": 1.259, "bond_order": 0.39}]}, {"point": "intermediate 4", "what": "an adduct", "molecules": "Si₂H₁₀N₂O₃ + NH₃ + 3 H₂O", "free_energy_at_25_C_kJ_per_mol": {"ωB97M-V": 20.3, "PBE0-D3(BJ)": 19.2, "r²SCAN-D4": 9.5, "LC-ωPBE-D3(BJ)": 18.1, "ωB97M-V in C-PCM": 29.8}, "energy_without_thermal_terms_by_ωB97M-V_kJ_per_mol": -55.9, "centre": "Si2", "centre's_charge": 1.81, "centre's_neighbours": [{"atoms": "Si2–N5", "group": "NH₂(Si), which leaves", "length_ang": 2.124, "bond_order": 0.33, "charge": -0.94, "hydrogen_bonds_accepted": 0}, {"atoms": "Si2–N1", "group": "NH₃", "length_ang": 1.965, "bond_order": 0.42, "charge": -0.76, "hydrogen_bonds_accepted": 0, "angle_from_the_leaving_atom": 176}, {"atoms": "Si2–O3", "group": "OH", "length_ang": 1.653, "bond_order": 0.75, "charge": -0.95, "hydrogen_bonds_accepted": 0, "angle_from_the_leaving_atom": 89}, {"atoms": "Si2–O4", "group": "O", "length_ang": 1.6, "bond_order": 0.89, "charge": -1.08, "hydrogen_bonds_accepted": 2, "angle_from_the_leaving_atom": 89}, {"atoms": "Si2–O9", "group": "OH", "length_ang": 1.669, "bond_order": 0.71, "charge": -0.95, "hydrogen_bonds_accepted": 0, "angle_from_the_leaving_atom": 89}]}, {"point": "saddle 5", "what": "Between the two ends of its descents, Si2–N5 breaks.", "unstable_mode_per_cm": "145i", "that_mode_mostly_changes": ["Si2–N5"], "free_energy_at_25_C_kJ_per_mol": {"ωB97M-V": 19.9, "PBE0-D3(BJ)": 19.6, "r²SCAN-D4": 9.2, "LC-ωPBE-D3(BJ)": 19.5, "ωB97M-V in C-PCM": 29.5}, "energy_without_thermal_terms_by_ωB97M-V_kJ_per_mol": -52.8, "note": "By ωB97M-V, with the thermal terms, it lies under a neighbouring minimum, and so is no barrier from that side.", "centre": "Si2", "centre's_charge": 1.82, "centre's_neighbours": [{"atoms": "Si2–N5", "group": "NH₂(Si), which leaves", "length_ang": 2.346, "bond_order": 0.23, "charge": -0.96, "hydrogen_bonds_accepted": 0}, {"atoms": "Si2–N1", "group": "NH₃", "length_ang": 1.933, "bond_order": 0.44, "charge": -0.77, "hydrogen_bonds_accepted": 0, "angle_from_the_leaving_atom": 175}, {"atoms": "Si2–O3", "group": "OH", "length_ang": 1.641, "bond_order": 0.77, "charge": -0.95, "hydrogen_bonds_accepted": 0, "angle_from_the_leaving_atom": 87}, {"atoms": "Si2–O4", "group": "O", "length_ang": 1.59, "bond_order": 0.92, "charge": -1.08, "hydrogen_bonds_accepted": 2, "angle_from_the_leaving_atom": 87}, {"atoms": "Si2–O9", "group": "OH", "length_ang": 1.657, "bond_order": 0.72, "charge": -0.94, "hydrogen_bonds_accepted": 0, "angle_from_the_leaving_atom": 86}]}, {"point": "the products' complex", "molecules": "SiH₅NO₃ + SiH₅N + NH₃ + 3 H₂O", "free_energy_at_25_C_kJ_per_mol": {"ωB97M-V": -3.0, "PBE0-D3(BJ)": -13.8, "r²SCAN-D4": -20.9, "LC-ωPBE-D3(BJ)": -4.2, "ωB97M-V in C-PCM": 1.6}, "energy_without_thermal_terms_by_ωB97M-V_kJ_per_mol": -70.2, "centre": "Si2", "centre's_charge": 1.86, "centre's_neighbours": [{"atoms": "Si2–N5", "group": "NH₂(Si), which leaves", "length_ang": 3.727, "bond_order": 0, "charge": -1.01, "hydrogen_bonds_accepted": 1}, {"atoms": "Si2–N1", "group": "NH₃", "length_ang": 1.865, "bond_order": 0.48, "charge": -0.81, "hydrogen_bonds_accepted": 0}, {"atoms": "Si2–O3", "group": "OH", "length_ang": 1.632, "bond_order": 0.78, "charge": -0.94, "hydrogen_bonds_accepted": 0}, {"atoms": "Si2–O4", "group": "O", "length_ang": 1.575, "bond_order": 1.0, "charge": -1.08, "hydrogen_bonds_accepted": 2}, {"atoms": "Si2–O9", "group": "OH", "length_ang": 1.625, "bond_order": 0.79, "charge": -0.97, "hydrogen_bonds_accepted": 0}]}], "barrier": {"at_25_C_kJ_per_mol": {"ωB97M-V": 49.5, "PBE0-D3(BJ)": 49.7, "r²SCAN-D4": 41.1, "LC-ωPBE-D3(BJ)": 48.3, "ωB97M-V in C-PCM": 60.4}, "range_over_the_methods_kJ_per_mol": 19.3, "that_range_as_percent_of_ωB97M-V's_barrier": 39, "by_ωB97M-V_it_runs": "from the separate reactants to saddle 1", "its_parts_by_ωB97M-V_kJ_per_mol": {"energy_in_a_vacuum": 9.5, "the_continuum": -22.1, "zero_point_energy": 10.6, "thermal_enthalpy": 0.6, "minus_T_times_entropy": 50.9}, "the_same_rise_by_the_structures'_B3LYP-D4_kJ_per_mol": 50.4}, "rates": [{"celsius": 25, "barrier_by_ωB97M-V_kJ_per_mol": 49.5, "log10_of_the_rate_per_second_with_1_mol_per_L_of_etchant": {"ωB97M-V": 4.1, "PBE0-D3(BJ)": 4.1, "r²SCAN-D4": 5.6, "LC-ωPBE-D3(BJ)": 4.3, "ωB97M-V in C-PCM": 2.2}, "log10_of_the_dilute_rate_constant_from_the_separate_reactants_by_ωB97M-V_L_per_mol_s": 4.1}, {"celsius": 80, "barrier_by_ωB97M-V_kJ_per_mol": 59.9, "log10_of_the_rate_per_second_with_1_mol_per_L_of_etchant": {"ωB97M-V": 4.0, "PBE0-D3(BJ)": 4.0, "r²SCAN-D4": 5.3, "LC-ωPBE-D3(BJ)": 4.2, "ωB97M-V in C-PCM": 2.4}}], "another_path": {"mechanism": "associative: the centre takes a new group, and the bond breaks afterwards", "points": ["the reactants' complex", "saddle 1", "intermediate 1", "saddle 2", "intermediate 2", {"point": "saddle 6", "what": "Between the two ends of its descents, H20 moves from O4 to O7 and H29 moves from O7 to N5.", "unstable_mode_per_cm": "721i", "that_mode_mostly_changes": ["O7–H29", "N5–H29"], "free_energy_at_25_C_kJ_per_mol": {"ωB97M-V": 51.5, "PBE0-D3(BJ)": 42.9, "r²SCAN-D4": 31.5, "LC-ωPBE-D3(BJ)": 46.5, "ωB97M-V in C-PCM": 59.4}, "energy_without_thermal_terms_by_ωB97M-V_kJ_per_mol": -19.1, "centre": "Si2", "centre's_charge": 1.81, "centre's_neighbours": [{"atoms": "Si2–N5", "group": "NH₂(Si), which leaves", "length_ang": 1.91, "bond_order": 0.51, "charge": -1.03, "hydrogen_bonds_accepted": 0}, {"atoms": "Si2–N1", "group": "NH₃", "length_ang": 2.034, "bond_order": 0.4, "charge": -0.76, "hydrogen_bonds_accepted": 0, "angle_from_the_leaving_atom": 179}, {"atoms": "Si2–O3", "group": "OH", "length_ang": 1.647, "bond_order": 0.75, "charge": -0.93, "hydrogen_bonds_accepted": 0, "angle_from_the_leaving_atom": 90}, {"atoms": "Si2–O4", "group": "OH", "length_ang": 1.671, "bond_order": 0.71, "charge": -0.92, "hydrogen_bonds_accepted": 1, "angle_from_the_leaving_atom": 94}, {"atoms": "Si2–O9", "group": "OH", "length_ang": 1.664, "bond_order": 0.72, "charge": -0.94, "hydrogen_bonds_accepted": 0, "angle_from_the_leaving_atom": 92}], "other_changing_bonds": [{"atoms": "N5–H29", "length_ang": 1.2, "bond_order": 0.53}, {"atoms": "O7–H29", "length_ang": 1.337, "bond_order": 0.33}]}, "intermediate 4", "saddle 5", "the products' complex"], "barrier_at_25_C_kJ_per_mol": {"ωB97M-V": 52.9, "PBE0-D3(BJ)": 49.7, "r²SCAN-D4": 41.1, "LC-ωPBE-D3(BJ)": 49.0, "ωB97M-V in C-PCM": 60.4}}, "net_reaction": {"about": "That bond's reaction with the neutral reagent, between separate molecules in the continuum with no explicit water, each at 1 mol/L but for water, which is pure. Against eight measured equilibria, ωB97M-V's net reactions are 28 kJ/mol (109%) too favourable for the four in which HF replaces a borate's OH, and 6 (47%) off on average for the rest.", "smiles": "N[Si](O)(O)N[SiH3] + O >> N[SiH3] + N[Si](O)(O)O", "free_energy_at_25_C_kJ_per_mol": {"ωB97M-V": -38.7, "PBE0-D3(BJ)": -35.5, "r²SCAN-D4": -41.0, "LC-ωPBE-D3(BJ)": -34.6, "CCSD(T)": -36.9, "ωB97M-V in C-PCM": -43.2}, "energy_without_thermal_terms_by_ωB97M-V_kJ_per_mol": -22.3}, "other_saddles_or_held_points": {"about": "These are the structures' own B3LYP-D4 energies, with no thermal terms, above the reactants' complex. None is on the paths above.", "list": [{"between": ["intermediate 1", "an adduct"], "is_a_saddle": true, "energy_kJ_per_mol": 49.4, "changing_bonds_ang": ["Si–O 1.91", "N–H 1.37", "O–H 1.15"]}, {"between": ["the reactants' complex", "an adduct"], "is_a_saddle": true, "energy_kJ_per_mol": 50.5, "changing_bonds_ang": ["Si–O 2.35"]}, {"between": ["intermediate 4", "intermediate 1"], "is_a_saddle": true, "energy_kJ_per_mol": 59.7, "changing_bonds_ang": ["N–H 1.24", "O–H 1.28"]}, {"between": ["the products' complex", "intermediate 1"], "is_a_saddle": true, "energy_kJ_per_mol": 64.9, "changing_bonds_ang": ["Si–N 1.97", "N–H 1.25", "O–H 1.28"]}]}, "starts_in_the_search": 9843, "series": ["Si–NHSiH₃, with NH₂ or OH on the centre, in which what changes is the number of OH groups on the centre", "Si(NH₂)(OH)₂–NHSiH₃ with each etchant"], "structures_ang": {"the separate cluster": ["N 1.125 -1.254 0.279", "Si 0.935 0.319 -0.343", "O 1.594 0.679 -1.817", "O 1.819 1.352 0.594", "N -0.753 0.600 -0.397", "Si -1.995 -0.100 0.591", "H 2.022 -1.561 0.650", "H 0.606 -2.039 -0.111", "H 1.221 0.232 -2.591", "H 1.634 1.355 1.545", "H -1.071 1.319 -1.048", "H -1.664 -0.005 2.036", "H -2.218 -1.538 0.284", "H -3.253 0.641 0.328"], "the reactants' complex": ["N -1.527 1.233 -0.151", "Si -1.255 -0.295 0.665", "O 0.291 -0.447 1.037", "O -1.833 -1.435 -0.400", "N -2.200 -0.480 2.104", "Si -1.609 -0.772 3.697", "O -0.400 -1.376 -2.793", "N 1.823 -1.420 -0.897", "O 0.006 1.266 -2.497", "O 2.615 1.322 -1.444", "O 1.860 1.633 1.134", "H -2.483 1.393 -0.473", "H -1.240 2.058 0.378", "H 2.426 -2.202 -0.629", "H -1.410 -1.453 -1.289", "H -3.212 -0.386 2.019", "H -2.775 -0.837 4.616", "H -0.855 -2.050 3.812", "H -0.697 0.300 4.182", "H -0.257 -0.391 -2.836", "H -0.756 -1.640 -3.654", "H 1.213 -1.083 -0.066", "H 1.198 -1.701 -1.668", "H 2.393 -0.619 -1.213", "H 0.940 1.348 -2.203", "H -0.529 1.302 -1.652", "H 2.410 1.549 -0.497", "H 3.335 1.912 -1.713", "H 1.210 0.854 1.135", "H 1.320 2.419 1.298"], "saddle 1": ["N 0.487 1.522 -2.510", "Si 0.264 0.083 -1.268", "O -0.695 0.776 -0.210", "O -0.406 -0.864 -2.458", "N 1.942 -0.113 -0.935", "Si 2.792 -1.043 0.248", "O -1.864 3.130 -0.609", "N -0.570 -1.578 2.560", "O -3.052 -0.293 0.390", "O -0.009 -1.835 -0.023", "O 0.118 1.470 2.214", "H -0.422 1.822 -2.881", "H 1.070 1.284 -3.321", "H -2.776 2.926 -0.860", "H -0.741 -1.716 -2.145", "H 2.563 0.480 -1.488", "H 4.203 -0.576 0.203", "H 2.285 -0.845 1.627", "H 2.800 -2.505 -0.025", "H -1.431 2.238 -0.479", "H -2.890 -1.228 0.582", "H -1.529 -1.809 2.827", "H 0.048 -2.083 3.199", "H -0.435 -0.576 2.731", "H -2.149 0.075 0.161", "H 0.905 2.351 -2.074", "H -0.226 -1.787 0.982", "H 0.375 -2.705 -0.202", "H -0.479 2.186 2.473", "H -0.176 1.213 1.290"], "intermediate 1": ["N 1.004 -0.913 -1.447", "Si -0.262 -0.729 0.233", "O 1.098 -1.407 1.018", "O -1.236 -0.791 1.691", "N -1.350 -1.798 -0.609", "Si -2.853 -2.341 0.034", "O -1.892 2.199 1.534", "N 1.955 2.215 0.284", "O 3.514 -0.140 0.829", "O -0.976 1.832 -2.373", "O -0.265 0.881 -0.022", "H 1.291 -1.875 -1.648", "H 0.555 -0.550 -2.291", "H 0.912 -1.541 1.959", "H 1.863 -0.372 -1.322", "H -1.141 -2.109 -1.554", "H -3.504 -3.140 -1.047", "H -3.805 -1.255 0.389", "H -2.743 -3.242 1.212", "H -2.723 2.304 1.050", "H -1.270 1.727 0.889", "H 2.219 2.715 -0.570", "H 2.681 1.506 0.513", "H 1.880 2.889 1.052", "H 3.971 -0.203 1.681", "H 2.675 -0.655 0.945", "H -0.259 1.606 -2.983", "H -0.691 1.445 -1.488", "H 1.004 1.680 0.145", "H -1.650 0.061 1.899"], "saddle 2": ["N -0.122 -1.068 -2.301", "Si -0.074 -0.785 -0.262", "O 1.241 -1.844 -0.353", "O 0.059 -0.729 1.507", "N -1.698 -1.425 -0.211", "Si -2.543 -1.976 1.185", "O -1.688 2.085 -1.975", "N 1.052 2.372 1.193", "O 2.475 0.031 2.491", "O 2.076 1.525 -2.309", "O 0.176 0.809 -0.561", "H -0.859 -0.517 -2.749", "H 0.760 -0.763 -2.720", "H 1.632 -2.035 0.511", "H -0.262 -2.044 -2.575", "H -2.193 -1.577 -1.087", "H -3.870 -2.472 0.726", "H -2.794 -0.910 2.193", "H -1.872 -3.096 1.898", "H -2.534 1.717 -1.682", "H -1.001 1.595 -1.436", "H 1.576 3.133 0.754", "H 1.686 1.839 1.804", "H 0.315 2.784 1.772", "H 1.602 -0.325 2.178", "H 2.498 -0.156 3.441", "H 2.866 1.026 -2.057", "H 1.376 1.234 -1.659", "H 0.599 1.613 0.363", "H -0.480 -0.038 1.920"], "intermediate 2": ["N -0.140 -0.782 -1.883", "Si -0.092 -0.785 0.143", "O 1.378 -1.599 -0.085", "O 0.087 -0.857 1.871", "N -1.592 -1.659 0.124", "Si -2.352 -2.397 1.487", "O -1.894 2.177 -1.615", "N 0.076 2.486 2.160", "O 3.328 -0.533 -1.715", "O 1.986 1.956 -1.568", "O -0.091 0.886 -0.006", "H -0.119 -1.728 -2.274", "H -0.977 -0.321 -2.252", "H 1.804 -1.825 0.755", "H 0.660 -0.282 -2.279", "H -2.067 -1.821 -0.762", "H -3.600 -3.038 0.990", "H -2.737 -1.430 2.549", "H -1.531 -3.456 2.132", "H -1.360 2.596 -2.306", "H -1.235 1.720 -1.038", "H 0.040 3.461 1.854", "H 0.951 2.372 2.676", "H -0.681 2.366 2.839", "H 4.171 -0.545 -1.236", "H 2.682 -0.966 -1.107", "H 2.541 1.152 -1.668", "H 1.240 1.644 -1.011", "H -0.026 1.442 0.842", "H -0.449 -0.236 2.382"], "saddle 3": ["N 1.003 1.867 -2.879", "Si 0.313 1.031 -1.184", "O 1.849 0.448 -1.006", "O -0.775 0.248 -2.179", "N -0.386 0.265 0.398", "Si -0.296 1.132 1.928", "O -2.675 -0.428 -0.354", "N 2.795 -0.729 1.271", "O -0.089 2.548 -0.593", "O 0.084 -2.748 0.807", "O -2.669 -2.758 0.843", "H 0.288 2.393 -3.390", "H 1.794 2.499 -2.724", "H 2.127 0.004 -0.145", "H -2.772 -1.870 0.374", "H -0.016 -0.690 0.520", "H -0.423 0.131 3.019", "H 0.988 1.848 2.106", "H -1.422 2.086 2.029", "H -1.569 -0.092 -1.697", "H -3.361 0.234 -0.184", "H 0.131 3.336 -1.107", "H 3.619 -1.282 1.021", "H 2.153 -1.366 1.748", "H 3.104 -0.046 1.966", "H 1.338 1.138 -3.516", "H -0.901 -2.824 0.851", "H 0.388 -2.951 1.704", "H -1.563 -0.008 0.130", "H -3.058 -3.413 0.245"], "intermediate 3": ["N -1.768 0.776 -2.665", "Si -0.576 0.142 -1.223", "O -0.069 1.688 -1.035", "O 0.220 -0.878 -2.289", "N 0.645 -0.579 0.143", "Si 0.795 -2.364 0.270", "O 0.378 1.069 2.601", "N -1.965 -1.336 2.115", "O -1.927 -0.392 -0.443", "O 3.289 0.707 -0.217", "O 1.607 2.413 0.757", "H -2.341 0.034 -3.079", "H -1.263 1.231 -3.433", "H 0.602 1.986 -0.313", "H -0.084 -0.932 -3.205", "H 0.420 -0.152 1.060", "H -0.445 -3.014 -0.194", "H 1.038 -2.697 1.692", "H 1.952 -2.773 -0.552", "H 0.853 1.691 1.952", "H -0.522 1.417 2.672", "H -2.843 -0.977 2.496", "H -1.991 -2.351 2.239", "H -1.221 -0.981 2.722", "H -1.884 -0.758 0.495", "H -2.421 1.474 -2.295", "H 3.444 0.924 -1.148", "H 2.725 1.471 0.147", "H 1.591 -0.206 -0.073", "H 1.762 3.366 0.802"], "saddle 4": ["N 1.454 1.189 -2.627", "Si 0.629 0.446 -1.000", "O 2.116 -0.132 -0.590", "O -0.418 -0.430 -1.862", "N -0.160 -0.175 0.771", "Si 0.261 0.769 2.243", "O -2.700 -0.644 -1.067", "N 2.692 -1.681 1.591", "O 0.172 1.977 -0.470", "O -2.746 1.962 -0.302", "O -2.939 -2.330 0.977", "H 2.238 1.826 -2.448", "H 1.826 0.429 -3.204", "H 2.263 -0.693 0.232", "H -2.853 -1.720 0.185", "H 0.074 -1.167 0.883", "H 0.226 -0.155 3.401", "H 1.616 1.331 2.094", "H -0.756 1.825 2.401", "H -1.521 -0.562 -1.502", "H -3.277 -0.863 -1.812", "H 0.440 2.752 -0.985", "H 1.972 -2.283 2.000", "H 3.107 -1.157 2.365", "H 3.423 -2.307 1.245", "H 0.782 1.693 -3.214", "H -2.824 1.013 -0.594", "H -1.783 2.123 -0.325", "H -1.180 -0.170 0.650", "H -2.132 -2.864 0.964"], "intermediate 4": ["N 1.311 1.507 -2.182", "Si 0.471 0.778 -0.562", "O 1.987 0.385 -0.034", "O -0.485 -0.237 -1.349", "N -0.332 0.062 1.270", "Si -0.601 -1.701 1.206", "O -3.035 0.221 -1.236", "N 2.660 -0.884 2.314", "O -0.072 2.310 -0.183", "O 0.489 -2.201 -2.766", "O -2.687 2.027 0.758", "H 1.985 2.255 -1.990", "H 1.813 0.781 -2.701", "H 2.148 -0.073 0.842", "H -2.960 1.411 0.026", "H -1.226 0.548 1.408", "H -0.592 -2.219 2.599", "H -1.924 -1.960 0.609", "H 0.485 -2.361 0.458", "H -2.041 0.003 -1.292", "H -3.453 -0.586 -0.904", "H -0.965 2.350 0.224", "H 3.625 -0.582 2.470", "H 2.690 -1.902 2.218", "H 2.157 -0.689 3.184", "H 0.608 1.893 -2.818", "H 0.846 -2.830 -2.123", "H 0.126 -1.442 -2.207", "H 0.250 0.345 2.064", "H -3.278 2.792 0.697"], "saddle 5": ["N 1.334 1.610 -2.204", "Si 0.500 0.822 -0.648", "O 1.974 0.383 -0.077", "O -0.476 -0.174 -1.411", "N -0.388 -0.027 1.350", "Si -0.610 -1.774 1.242", "O -3.036 0.179 -1.162", "N 2.683 -0.862 2.250", "O -0.062 2.295 -0.137", "O 0.449 -2.271 -2.684", "O -2.685 2.109 0.710", "H 2.000 2.354 -1.974", "H 1.848 0.912 -2.751", "H 2.129 -0.074 0.805", "H -2.948 1.438 0.025", "H -1.280 0.463 1.460", "H -0.621 -2.378 2.601", "H -1.910 -2.042 0.593", "H 0.496 -2.390 0.481", "H -2.040 0.000 -1.264", "H -3.398 -0.627 -0.764", "H -0.977 2.313 0.229", "H 3.651 -0.562 2.386", "H 2.708 -1.881 2.163", "H 2.196 -0.658 3.126", "H 0.635 2.019 -2.832", "H 0.752 -2.877 -1.992", "H 0.104 -1.467 -2.182", "H 0.198 0.273 2.133", "H -3.224 2.893 0.528"], "the products' complex": ["N -1.352 1.016 0.375", "Si 0.508 0.931 0.272", "O 0.986 1.029 1.829", "O 0.824 -0.395 -0.516", "N 1.025 -1.372 3.157", "Si -0.590 -1.812 3.636", "O 1.758 -2.641 0.504", "N 0.606 2.515 -3.058", "O 0.893 2.354 -0.412", "O -2.291 0.839 -2.325", "O -0.079 -0.632 -2.969", "H -1.779 0.990 -0.581", "H -1.749 0.224 0.894", "H 1.016 0.174 2.358", "H -0.230 -1.571 -3.149", "H 1.718 -1.333 3.908", "H -0.738 -3.217 4.107", "H -1.009 -0.903 4.730", "H -1.469 -1.623 2.456", "H 2.699 -2.675 0.278", "H 1.427 -1.778 0.109", "H 0.794 2.437 -1.431", "H 0.466 1.564 -3.410", "H 1.409 2.907 -3.556", "H -0.212 3.060 -3.338", "H -1.688 1.869 0.837", "H -3.095 0.303 -2.398", "H -1.559 0.255 -2.650", "H 1.414 -1.923 2.378", "H 0.299 -0.591 -2.034"], "saddle 6": ["N 0.714 0.711 -1.529", "Si 0.019 -0.008 0.242", "O -0.548 1.494 0.615", "O -0.881 -1.057 -0.697", "N -0.671 -0.681 1.891", "Si -1.160 0.448 3.161", "O -2.565 -2.093 1.000", "N -0.319 3.751 -0.876", "O 1.565 -0.464 0.650", "O 0.669 -2.687 -2.266", "O 3.054 -1.653 -1.353", "H 1.415 1.447 -1.412", "H 1.150 -0.018 -2.101", "H -0.438 2.301 0.020", "H 3.449 -1.127 -2.064", "H 0.005 -1.355 2.267", "H -1.416 -0.362 4.382", "H -0.105 1.433 3.486", "H -2.418 1.119 2.778", "H -1.576 -1.576 -0.176", "H -2.412 -3.021 1.234", "H 2.175 -0.743 -0.070", "H 0.646 4.039 -1.056", "H -0.760 4.521 -0.365", "H -0.783 3.705 -1.787", "H -0.041 1.107 -2.096", "H 0.535 -3.611 -2.008", "H 0.044 -2.166 -1.701", "H -1.603 -1.374 1.587", "H 2.258 -2.079 -1.757"]}, "run_times": ["search by a learned potential (OrbMol-v2) plus a model of solvation (30 atoms): 822 s on 32 vCPUs (Intel Xeon).", "convergence of saddles, with the descents to their ends, by B3LYP-D4 in C-PCM water, in PySCF, 10 runs (30 atoms): 481 to 2,970 s each on 8 vCPUs (AMD EPYC, Intel Xeon).", "relaxation of the lowest candidates by B3LYP-D4 in C-PCM water, in PySCF, 6 runs (30 atoms): 327 to 658 s each on 8 vCPUs (AMD EPYC, Intel Xeon).", "vibrations by B3LYP-D4 in C-PCM water, in PySCF, 13 runs (30 atoms): 547 to 1,241 s each on 32 vCPUs (AMD EPYC, Intel Xeon).", "def2-TZVPD single points in PySCF, in four functionals in SMD water, and in ωB97M-V also in C-PCM and a vacuum, 20 runs (3 to 30 atoms): 18 to 1,436 s each on 4 vCPUs (AMD EPYC, Intel Xeon).", "search by a learned potential (OrbMol-v2) plus a model of solvation, 2 runs (14 to 16 atoms): 58 to 433 s each on 16 vCPUs (AMD EPYC).", "relaxation of the lowest candidates by B3LYP-D4 in C-PCM water, in PySCF, 5 runs (3 to 16 atoms): 17 to 165 s each on 4 vCPUs (AMD EPYC).", "vibrations by B3LYP-D4 in C-PCM water, in PySCF (14 atoms): 113 s on 16 vCPUs (AMD EPYC).", "vibrations by B3LYP-D4 in C-PCM water, in PySCF, 4 runs (3 to 16 atoms): 7 to 267 s each on 4 vCPUs (AMD EPYC).", "search by a learned potential (OrbMol-v2) plus a model of solvation, 3 runs (3 to 10 atoms): 10 to 237 s each on 4 vCPUs (AMD EPYC)."]}